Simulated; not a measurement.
{"formula": "TlCuPSe3", "space_group": "P2_1/c", "property": "elastic stiffness", "method": {"name": "r²SCAN, from the stresses under strains of about 1% with the atoms relaxed, at 0 K", "program": "dft", "known_error": "In our tests of r²SCAN on semiconductors and insulators without moments, the bulk modulus was typically 6% from the measured one (167 crystals), and the shear modulus 4%, mostly too high (57)."}, "notes": ["The constants are the independent ones, in Voigt's notation, with x along a and y in the plane of a and b.", "The first three moduli are a polycrystal's, as Hill's means of Reuss's and Voigt's bounds, and they give the sound speeds and the Debye temperature. The hydrostatic bulk modulus is a single crystal's, in the limit of zero pressure. The minimum conductivity is Cahill's estimate of what vibrations alone would carry in the same solid fully disordered, at high temperature, and isn't the crystal's.", "An elastically stable crystal can still have unstable vibrations.", "The values leave out spin–orbit coupling.", "The remaining notes are on the crystal's structure and ground state.", "r²SCAN puts Cu's and Ag's filled d levels too high, so such a compound's gap is typically 0.6 to 1.1 eV too narrow, and can close.", "With spin–orbit coupling a gap in r²SCAN is usually too narrow, so it needn't be nearer the real one than the gap without."], "caution": "Some of these results are doubtful; see the notes after them.", "structure": {"cell": {"a": 7.634, "b": 9.256, "c": 11.476, "beta": 130.62}, "sites": [["Tl", "4e", 0.2149, 0.032, 0.2537], ["Cu", "4e", 0.4162, 0.164, 0.734], ["P", "4e", 0.426, 0.6019, 0.4297], ["Se", "4e", 0.1763, 0.5259, 0.1931], ["Se", "4e", 0.27, 0.2226, 1.0064], ["Se", "4e", 0.2707, 0.7236, 0.5093]], "relaxed_in": "r²SCAN", "starting_structure": "a measured one from the Crystallography Open Database"}, "values": {"bulk_modulus_GPa": 23.3, "shear_modulus_GPa": 9.4, "young_modulus_GPa": 24.8, "poisson_ratio": 0.32, "elastically_stable": true, "elastic_constants_GPa": {"C11": 29.0, "C12": 26.6, "C13": 15.0, "C22": 31.4, "C23": 20.9, "C33": 37.1, "C44": 19.9, "C55": 14.9, "C66": 21.2, "C15": -4.1, "C25": -5.2, "C35": -6.3, "C46": -5.2}, "density_g_per_cm3": 5.78, "hydrostatic_bulk_modulus_GPa": 21.9, "bulk_modulus_bounds_GPa": [21.9, 24.7], "shear_modulus_bounds_GPa": [5.2, 13.5], "universal_anisotropy_index": 8.2, "bulk_over_shear_modulus": 2.49, "young_moduli_along_x_y_z_GPa": [6.2, 5.3, 21.5], "linear_compressibilities_along_x_y_z_per_TPa": [31.3, -5.39, 19.9], "longitudinal_sound_speed_km_per_s": 2.49, "transverse_sound_speed_km_per_s": 1.27, "mean_sound_speed_km_per_s": 1.43, "debye_temperature_K": 144, "minimum_lattice_thermal_conductivity_W_per_m_K": 0.32}, "ground_state": {"method": "r²SCAN", "program": "dft", "energy_above_hull_meV_per_atom": 0, "magnetic_order": "none"}, "notes_on_the_results": {"notes": ["The crystal is so anisotropic that its polycrystal's shear modulus, and what follows from that, is only a rough guide.", "The remaining notes are on the crystal's structure and ground state.", "The ground state's band edges weren't searched for again with spin–orbit coupling, so its gap with that may be too wide."]}, "run_times": {"this_property": ["r²SCAN relaxation in a fixed cell for the elastic constants, 9 runs (24 atoms, 36 k-points): from 28 s (4 steps) to 2.4 min (8 steps) on 16 vCPUs (Intel Xeon), summing to 13 min."]}}